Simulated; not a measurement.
{"formula": "LiAgIn2Te4", "space_group": "I-42m", "property": "relaxed structure and formation energy", "method": {"name": "r²SCAN+rVV10", "program": "dft"}, "notes": ["A learned potential took the relaxation's first steps, and DFT finished it. No distortion of lower symmetry was looked for, except any that an order of spins or orbitals brings, so the crystal may be unstable against one.", "The values with spin–orbit coupling rest on a further run, with no atom moved. All the others leave it out.", "The hull is built from a list of measured and predicted phases of these elements, in the same method. Most of those were relaxed by a learned potential and then loosely by DFT, which in a few left the potential's cell as it was.", "In our tests the cohesive energies of 22 transition metals missed by 0.4 eV per atom on average, and a compound carries its elements' errors in proportion.", "The formation energy is relative to bcc Li, fcc Ag, fcc In and trigonal Te.", "r²SCAN+rVV10 puts Cu's and Ag's filled d levels too high, so such a compound's gap is typically 0.6 to 1.1 eV too narrow, and can close.", "With spin–orbit coupling a gap in r²SCAN+rVV10 is usually too narrow, so it needn't be nearer the real one than the gap without."], "values": {"formation_energy_eV_per_atom": -0.528, "energy_above_hull_meV_per_atom": 8, "cohesive_energy_eV_per_atom": 3.04, "band_gap_eV": 0.86, "gap_is_direct": true, "least_direct_gap_eV": 0.86, "density_g_per_cm3": 5.41, "volume_Å3_per_atom": 32.82, "magnetic_order": "none", "formation_energy_with_spin_orbit_eV_per_atom": -0.522, "band_gap_with_spin_orbit_eV": 0.65, "least_direct_gap_with_spin_orbit_eV": 0.65, "dimensions_of_bonding": 3, "is_polar": false, "nearest_neighbours_Å": {"Li–Te": 2.71, "Ag–Te": 2.77, "In–Te": 2.81}, "neighbours": {"Li": "4 Te at 2.71 Å [LiTe₄ tetrahedron]", "Ag": "4 Te at 2.77 Å [AgTe₄ tetrahedron]", "In": "4 Te at 2.81 Å [InTe₄ tetrahedron]", "Te": "1 Li at 2.71 Å, 1 Ag at 2.77 Å and 2 In at 2.81 Å"}, "lowest_mixture_of_other_formulas": [{"formula": "AgInTe2", "space_group": "I-42d", "share_of_atoms": 0.5, "formation_energy_eV_per_atom": -0.325, "structure_is_from": "the Materials Project"}, {"formula": "LiInTe2", "space_group": "I-42d", "share_of_atoms": 0.5, "formation_energy_eV_per_atom": -0.746, "structure_is_from": "the Materials Project"}], "energy_above_that_mixture_meV_per_atom": 8}, "structure": {"cell": {"a": 6.335, "c": 13.081}, "sites": [["Li", "2a", 0, 0, 0], ["Ag", "2b", 0, 0, 0.5], ["In", "4d", 0, 0.5, 0.25], ["Te", "8i", 0.2454, 0.2454, 0.1205]], "relaxed_in": "r²SCAN+rVV10", "before_relaxation": {"source": "a calculated one from the Alexandria database", "space_group": "I-42m", "cell": {"a": 6.436, "c": 13.223}, "sites": [["Li", "2a", 0, 0, 0], ["Ag", "2b", 0, 0, 0.5], ["In", "4d", 0, 0.5, 0.25], ["Te", "8i", 0.246, 0.246, 0.1202]]}}, "notes_on_the_results": {"notes": ["Through its 4 Te, Li shares corners with 4 Ag and 8 In. Through its 4 Te, Ag shares corners with 4 Li and 8 In. Through its 4 Te, In shares corners with 4 Li, 4 Ag and 4 In (In–Te–In 106°).", "Another structure of this formula, one from OQMD in space group I-4, lies 7 meV per atom below the crystal. That structure has a formation energy of −0.535 eV per atom and 33.1 Å³ per atom, and is listed with 8 atoms in its primitive cell. On its own mesh of k-points, that structure's gap is 1.3 eV in r²SCAN+rVV10.", "No moments survive from a start with parallel spins.", "The band gap is direct, at Γ."], "on_the_method": {"known_error": "On compounds with a large volume per atom in our tests, it missed measured formation enthalpies by 0.06 eV per atom and volumes by 1.7% on average. Its competing phases and elements may have used any of our builds. Put on one zero, their energies agreed within 0.13 meV per atom in nine of ten, but about one magnetic run in fifty ended in another state."}}, "run_times": {"relaxation_and_ground_state": ["The learned potential PET-MAD, first guess at the structure, which DFT may not use (8 atoms): 14 s on 4 vCPUs (AMD EPYC).", "r²SCAN+rVV10 single point, 4 runs (8 atoms): from 14 s (75 k-points) to 32 s (6×6×6 k-mesh) on 4 vCPUs (Intel Xeon), summing to 89 s.", "r²SCAN+rVV10 relaxation (8 atoms, 75 k-points, 5 steps): 30 s on 4 vCPUs (Intel Xeon).", "r²SCAN+rVV10 single point with band energies (8 atoms, 5×5×5 k-mesh, bands at 61 k-points): 7 s on 16 vCPUs (Intel Xeon).", "r²SCAN+rVV10 single point with band energies (8 atoms, 5×5×5 k-mesh, bands at 10 k-points): 20 s on 4 vCPUs (Intel Xeon).", "r²SCAN+rVV10+SOC single point with band energies, 2 runs (8 atoms, 75 k-points): 17 s (bands at 8 k-points) and 21 s (with a search for the band edges over many further k-points) on 16 vCPUs (Intel Xeon).", "Together these used 22 vCPU-minutes."]}}